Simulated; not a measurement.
{"property": "core-level binding energies and their shifts (XPS)", "surface": "hydroxylated hexagonal La₂O₃(0001), with 10.0 OH per nm²", "species": "SiH2Cl2 (dichlorosilane), after a reaction on the surface. It is split into SiH2 (bonded to the surface's O) and 2 × Cl (bonded to the surface's La). Within the adsorbate 2 Si–Cl bonds opened.", "structure_from": "r²SCAN+rVV10 in our DFT code relaxed it, after a search with a learned potential. That search was for the whole adsorbate and met this product on the way, so other products may lie lower, and the barrier to it wasn't calculated. In that functional it lies at -3.37 eV from the clean slab and the free adsorbate.", "series": ["Core levels of the products of the adsorption of the chlorosilanes on hydroxylated hexagonal La₂O₃(0001), with 10.0 OH per nm², changing the number of Cl", "Core levels of the products of the adsorption of the disubstituted silanes, SiH2X2, on hydroxylated hexagonal La₂O₃(0001), with 10.0 OH per nm², changing the group X", "Core levels of the products of the adsorption of SiH2Cl2 on hydroxylated crystalline oxides, changing the oxide", "Core levels of the products of the adsorption of SiH2Cl2 on hexagonal La₂O₃(0001), changing how the surface is ended"], "slab": "The slab was cut from the bulk crystal, with 2 layers of five planes, of which the lowest is held. Water was split on it, at places that were sought with the learned potential PET-MAD and ranked in r²SCAN+rVV10. Its top layer is an oxyhydroxide, with one OH in twelve buried. Its back is bare and relaxed. Here its cell has 60 O, 36 La, 14 H, Si and 2 Cl in all, on 1.20 nm², which makes 0.83 of the added species per nm². The ending has many forms. This is the lowest that a search found in this cell, and an adsorbate may bring about a lower one. The clean face is metastable, as a rearranged form of a slab of 108 atoms lies about 0.2 eV lower in r²SCAN+rVV10.", "definition": "A binding energy is the energy that takes one electron out of that atom's core shell, with the other electrons relaxed and the nuclei held, as in the main line of an X-ray photoelectron spectrum (XPS). It counts from the clean face's vacuum level, with the substrate's own lines held where they are on the clean face, as spectra are aligned in practice. A measured spectrum counts from the sample's Fermi level, and so lies several eV lower, so it's the distances between the lines here, the substrate's included, that compare with one. A shift is this line less the other, so that a positive one is a higher binding energy. Its initial-state part is the change in the depth of the shell's Kohn–Sham level without a hole, and its final-state part is the rest, which is negative where the hole is better screened. Satellites, multiplets and vibrations are left out.", "method": "Plane-wave PAW DFT in VASP 6.6.1, in r²SCAN, HSE06 and PBEsol, all on that one structure, with a cutoff of 450 eV, real-space projectors, Gaussian smearing of 0.05 eV, the Γ point, and the Coulomb kernel cut off across the vacuum. The PAW files are O, La, H, Si_GW and Cl_GW. Each energy is the difference of two self-consistent total energies, with and without the hole (ΔSCF). The hole is spherical and has no spin, and the rest of the core is frozen. The runs have no spin. The electron leaves the slab. Our own classical correction turns the thin slab, with a hole in every cell, into a thick solid with one hole. It treats the hole as a charge in a layered dielectric (after Komsa and Pasquarello, Phys. Rev. Lett. 110, 095505, 2013), whose permittivity is the slab's own answer to a field in r²SCAN. With a hole the bands' fillings are held, with few or no empty bands, so VASP's warnings of too few bands and of their order are expected. The energy is minimised until a step gains under 3 meV, or for at most 16 steps (twice, if those still gain over 30), in PBEsol from the ground state's orbitals, and then in each other functional from the last one's. That aims at the state which grows out of the ground state, though where the hole pulls an empty level down, electrons can drift into it. Charges are Bader's, from critic2, and count the hole's own. They're only a rough guide to a shift, since a hole makes its atom's basin swell, and the border between two atoms of one element moves easily. So a species' gain of Bader electrons overstates what the hole draws from the slab, most of all where its atom is bonded to the surface. A bond here is a distance within about 0.4 Å of the sum of two covalent radii. For H that is 0.3 Å, so a line's fragment may be named without an H that bridges to the surface.", "scale": "The calculation gives only differences, so each functional is made to match one measured line of each element, which no shift depends on: Si 2p3/2 at 107.1 eV in SiH4 gas (our estimate from the 107.3 eV that Ozaki et al., 2016 give for Si 2p, which we take for the doublet's centre); Cl 2p3/2 at 207.39 eV in HCl gas (as given by Beach, 1985); O 1s at 539.9 eV in H2O gas (as given by Ozaki et al., 2016).", "known_errors": "Our lab check was on OH, water and small molecules on oxides, half of them on TiO₂. r²SCAN missed 14 measured shifts between two lines of one element in one sample by 0.30 eV on average, or 11% of their mean size (HSE06 by 0.31 eV and PBEsol by 0.29 eV), and by 1.1 at most, and had the right sign in 14 of the 14 of 0.2 eV or more. It missed 4 distances between lines of unlike elements by 0.34 eV on average, or 0.16% (HSE06 by 0.26 eV and PBEsol by 0.53 eV), and by 0.5 at most. That met our own marks. It had no case like this one, with such a species on this sort of substrate, so these values' errors may be larger. On the molecules by which we chose the PAW files, r²SCAN's shifts differed on average from those of all-electron PySCF, whose whole core relaxes, by 0.18 eV for Si (7%; 6 molecules; 0.11 eV in the final-state part alone), 0.09 eV for Cl (3%; 7 molecules; 0.03 eV in the final-state part alone) and 0.03 eV for O (2%; 8 molecules; 0.05 eV in the final-state part alone). In tests on a few insulators and semiconductors, a line moved by 0.03 eV on average and 0.16 at most with the holes twice as far apart, at the same coverage (21 holes, in PBEsol); by 0.03 eV on average and 0.10 at most with a thicker slab (9 holes, in PBEsol); by 0.01 eV on average and 0.08 at most with a finer k-mesh (15 holes, in PBEsol); by 0.03 eV on average and 0.13 at most with a cutoff of 600 eV and exact projectors (9 holes, in r²SCAN). Between our thin slabs of one compound, the distance of the substrate's own lines from each other varies by up to about 0.4 eV (0.7 in SrTiO₃). No shift of a surface species from a free molecule was checked against measurements, and such a one also has the error of the face's vacuum level. The lines are for this coverage, and include the field of the species in the other cells. In three PBEsol tests outside metals, a quarter of the coverage moved a line by 0.14 to 0.37 eV, or 14 to 27% of the species' change to the vacuum level. A line also depends on its structure: bonds 0.02 Å shorter moved one molecule's Hf 4f by 0.22 eV.", "not_calculated": "La's line, which charge transfer splits in two.", "substrate": {"about": "Its own lines are of a hole on one atom near the clean slab's middle, which is only 6 Å under its outermost atoms, moved by their initial-state shifts to the mean of that element's atoms there.", "doubt": "The energy of the hole in O was slow to settle, so such a line, and the shifts from it, are less sure.", "binding_energy_eV": {"O 1s": {"r²SCAN": 532.08, "HSE06": 532.0, "PBEsol": 532.34}}, "standard_deviation_of_those_atoms'_levels_in_r²SCAN_eV": {"O": 0.11}, "electronic_permittivity_in_the_slab's_middle_in_r²SCAN": 4.2, "change_of_the_vacuum_level_from_the_clean_face's_in_r²SCAN_eV": 1.29}, "lines": [{"line": "Si 2p3/2", "atom": "Si1", "which_is": "Si in SiH2, bonded to 2 H, and to 2 O of the surface", "atoms_like_it_with_itself": 1, "bond_lengths_ang": {"H": [1.48, 1.48], "surface O": [1.66, 1.66]}, "height_over_the_clean_face's_outermost_heavy_atom_ang": 1.3, "doubt": "Its energy was slow to settle, as La₂O₃'s is without a hole too, and so is a little less sure.", "binding_energy_eV": {"r²SCAN": 106.26, "HSE06": 106.33, "PBEsol": 106.07}, "shifts": [{"from": "free SiH2Cl2's Si bonded to 2 H and 2 Cl", "eV": {"r²SCAN": -2.58, "HSE06": -2.55, "PBEsol": -2.66}, "initial-state_part_in_r²SCAN_eV": -1.68, "final-state_part_in_r²SCAN_eV": -0.9}], "in_r²SCAN": {"bader_charge_without_and_with_the_hole_e": [2.91, 2.54], "species'_gain_of_bader_electrons_with_the_hole": 0.4, "correction_for_the_hole's_images_already_included_eV": 3.25}}, {"line": "Cl 2p3/2", "atom": "Cl2", "which_is": "Cl, bonded to La of the surface", "atoms_like_it_with_itself": 2, "bond_lengths_ang": {"surface La": [3.12]}, "hydrogen_bonds": ["accepted from O, 2.44 Å from the H", "accepted from O, 2.38 Å from the H", "accepted from O, 2.39 Å from the H", "accepted from O, 1.90 Å from the H"], "height_over_the_clean_face's_outermost_heavy_atom_ang": 1.4, "doubt": "Its energy was slow to settle, as La₂O₃'s is without a hole too, and so is a little less sure.", "binding_energy_eV": {"r²SCAN": 201.83, "HSE06": 201.81, "PBEsol": 201.93}, "shifts": [{"from": "free SiH2Cl2's Cl bonded to Si", "eV": {"r²SCAN": -4.63, "HSE06": -4.63, "PBEsol": -4.53}, "initial-state_part_in_r²SCAN_eV": -3.08, "final-state_part_in_r²SCAN_eV": -1.55}], "in_r²SCAN": {"bader_charge_without_and_with_the_hole_e": [-0.75, 0.03], "species'_gain_of_bader_electrons_with_the_hole": 0.19, "correction_for_the_hole's_images_already_included_eV": 3.21}}, {"line": "O 1s", "atom": "O3", "which_is": "surface O bonded to H and 2 La, and to Si of the species", "atoms_like_it_with_itself": 2, "bond_lengths_ang": {"H": [1.02], "La": [2.73, 2.92], "species Si": [1.66]}, "hydrogen_bonds": ["donated to Cl, 1.90 Å from the H"], "height_over_the_clean_face's_outermost_heavy_atom_ang": 0.3, "doubt": "Its energy was slow to settle, as La₂O₃'s is without a hole too, and so is a little less sure.", "binding_energy_eV": {"r²SCAN": 536.55, "HSE06": 536.53, "PBEsol": 536.46}, "shifts": [{"from": "the substrate's own line", "eV": {"r²SCAN": 4.47, "HSE06": 4.52, "PBEsol": 4.12}, "initial-state_part_in_r²SCAN_eV": 2.86, "final-state_part_in_r²SCAN_eV": 1.61}], "in_r²SCAN": {"bader_charge_without_and_with_the_hole_e": [-1.52, -0.9], "correction_for_the_hole's_images_already_included_eV": 3.13}}], "agreement_of_the_functionals": {"shifts_whose_sign_they_agree_on": 3, "shifts_whose_sign_they_disagree_on": 0, "their_mean_span": "0.20 eV, or 5% of the shifts' mean size"}, "clean_face's_top_atoms'_binding_energies_in_r²SCAN_eV": ["O bonded to H and 2 La, 0.0 Å deep: 534.17", "O bonded to H and 3 La, 0.3 Å deep: 534.66", "O bonded to 4 La, 2.4 Å deep: 532.16", "O bonded to 6 La, 3.3 Å deep: 531.82", "O bonded to 5 La, 3.2 Å deep: 531.90"], "structure": {"about": "In Å, with z along the outward normal. The atoms with lines are numbered, and the rest of the species and the slab's nearest atoms follow.", "cell_ang": [[11.786, 0.0, 0.0], [-5.893, 10.207, 0.0], [0.0, 0.0, 24.0]], "atoms": ["Si1 0.00 0.00 0.00", "Cl2 -3.49 1.68 0.06", "O3 -1.29 0.11 -1.03", "H 0.00 -1.25 0.78", "H 0.00 1.17 0.90", "Cl 3.50 1.67 0.06", "H -2.06 0.64 -0.64", "O 1.29 0.11 -1.03", "H 2.07 0.64 -0.64", "H 0.00 -2.75 -0.64", "H -4.17 -0.16 -1.28", "H 4.17 -0.16 -1.28", "H -3.87 3.92 -0.69", "H 3.87 3.91 -0.69", "H 1.80 2.88 -1.23", "H -1.80 2.88 -1.23", "La -2.09 -1.62 -2.99", "O 0.00 -2.63 -1.59", "La 0.00 1.46 -3.28", "O -1.59 2.96 -2.17", "O 4.16 -0.28 -2.25", "O -4.16 -0.27 -2.24", "La -3.86 2.03 -3.02", "La 3.86 2.03 -3.02", "O -3.97 4.35 -1.55", "O 3.98 4.35 -1.55", "O 0.00 -0.88 -3.79", "O 1.60 2.96 -2.17", "O -2.19 0.86 -4.40"]}, "run_times": ["the ground state of a slab in VASP, in PBEsol and then r²SCAN and then HSE06, with its answer to a field (113 atoms): 4,766 s on 16 vCPUs (AMD EPYC).", "a core hole of a slab in VASP, in PBEsol and then r²SCAN and then HSE06, 3 runs (113 atoms): 1,619 to 3,107 s each on 16 vCPUs (AMD EPYC, Intel Xeon)."]}